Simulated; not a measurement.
{"material": "P4/mmm FeNi(100) on Im-3m Ir₃Ge₇(110)", "family": "joints between two conductors", "design": {"substrate": "Ir3Ge7", "film": "FeNi", "fit": 1}, "method": "One abrupt interface between two stoichiometric slabs in vacuum, at 0 K, with the film strained to the substrate. Indices are on the axes of each space group's standard setting. Each crystal was relaxed beforehand in r²SCAN+rVV10 in VASP. The learned potential PET-MAD ranked its faces and endings, and with D3 chose the arrangement, and but for magnetic metals and some other magnets set the film's thinning and inner displacements and each slab's far face, which DFT holds as they are. r²SCAN+rVV10 in our DFT code (PAW, 480 eV, dipole correction) relaxed up to 6 Å on each side of the interface, and the same atoms of each slab alone, for up to three pairs of endings. The values are those of the pair with the highest work of separation less the cost of its two cuts, which is the potential's less what the bare slabs gain in DFT.", "check_against_measurements": {"summary": "The works were compared with published values for 30 pairs. The 6 pairs of solid elements, whose values rest on estimated surface energies, were 0.27 J/m² off (root mean square), but the 24 of a metal on a carbide, nitride or boride, mostly measured as liquid drops and then raised by 28% (the median by which the solid metals' calculated surface energies exceed their liquids' measured surface tensions), were 1.3 J/m² too high on average, and their differences hardly beat predicting none (1.15 against 1.26 J/m²). The work functions of 41 faces, nearly all of elements, were 0.31 eV off, and 0.11 eV too low on average. Works between other compounds, and the distance, are unchecked. About a fifth of the library was added after this comparison: most of its magnets, ordered alloys and semimetals, every crystal of over 24 atoms, and those with Pr, Nd or a noble gas.", "properties": {"work of separation": {"bar": "missed, with an error in a change of 1.18 J/m², against a bar of 0.45 and 1.44 for predicting no change", "least_change_taken_as_resolved": "1.45 J/m²"}, "contact potential": {"bar": "missed, with an error in a change of 0.41 eV, against a bar of 0.30 and 0.82 for predicting no change", "least_change_taken_as_resolved": "0.45 eV"}}}, "warnings": ["r²SCAN often makes a magnetic metal's moments too large, as it may FeNi's.", "Nothing tests how far the two crystals would react in time, or whether this interface could be grown. Other faces, endings or oxygen contents can give very different values."], "substrate": {"formula": "Ir3Ge7", "space_group": "Im-3m", "lattice_lengths_A": [8.674, 8.674, 8.674], "face": "(110)", "cells_in_the_ending": 1, "outer_planes_before_relaxing": "Ir₂Ge₂, Ge₂ at 1.0 Å, Ir₂Ge₂ at 2.0 Å, Ge₂ at 2.5 Å", "on_the_relaxed_bare_face": "each element's outermost atom lies at a depth of 0.0 Å for Ge and 0.3 Å for Ir", "bare_work_function_eV": 4.8}, "film": {"formula": "FeNi", "space_group": "P4/mmm", "lattice_lengths_A": [2.498, 2.498, 3.536], "face": "(100)", "cells_in_the_ending": 1, "outer_planes_before_relaxing": "Fe, Ni at 1.2 Å, Fe at 2.5 Å", "on_the_relaxed_bare_face": "each element's outermost atom lies at a depth of 0.0 Å for Fe and 1.1 Å for Ni", "note": "The lattice lengths are the unstrained crystal's, and the bare levels the strained film's.", "bare_work_function_eV": 3.97}, "fit": "6 cells of FeNi(100) on 1 of Ir₃Ge₇(110), with [012] along [1-1-1], in 53.2 Å² and 100 atoms; the film is strained by +0.2% and +0.2% in the plane and −0.2% along its normal", "values": {"work_of_separation_J_per_m2": 3.14, "shortest_distance_across_A": 2.47, "contact_potential_eV": -0.82}, "standard_errors": {"work_of_separation_J_per_m2": 0.1, "contact_potential_eV": 0.11, "shortest_distance_across_A": 0.06}, "definitions": {"work_of_separation_J_per_m2": "The energy to part the interface into two relaxed slabs, with the film still strained.", "shortest_distance_across_A": "The shortest distance between an atom of the substrate and one of the film.", "contact_potential_eV": "The film's work function less the substrate's, on the bare faces that join.", "standard_errors": "Rough allowances for tied endings, a field in a slab, charge in r²SCAN's bands or a semimetal's gap on the k-mesh. They aren't statistical, and leave out the method's own error."}, "search": ["the learned potential PET-MAD, with D3's dispersion, relaxed 64 placings of 6 pairs of endings, and has a work of separation of 4.26 J/m² for this one", "Ir₃Ge₇ ends, before relaxing and in one cell of its face, in Ir₂Ge₂, Ge₂ at 1.0 Å, Ir₂Ge₂ at 2.0 Å, Ge₂ at 2.5 Å", "FeNi ends, before relaxing and in one cell of its face, in Fe, Ni at 1.2 Å, Fe at 2.5 Å", "FeNi's (100) is (110) on the fcc-like axes that are often used for it", "the potential has no spin, and was given Cr in place of Fe", "in the search, magnetic FeNi kept its bulk's structure throughout"], "other_endings": ["in the same DFT with Ir₃Ge₇ ending in Ge₂, Ir₂Ge₄ at 1.5 Å, which ranks 0.07 J/m² behind: contact potential −0.59 eV and work of separation 2.93 J/m², with a bare work function of 4.57 eV for Ir₃Ge₇ and Ni–Ge nearest across (its joined cell's furthest atom, of Ge, moved 1.97 Å; less sure, for a rearranged joined cell and the start of a reaction or of mixing)", "in the same DFT with Ir₃Ge₇ ending in Ge, Ir₂Ge₂ at 1.0 Å, Ge₂ at 1.5 Å (the cut goes through a plane of Ge₂, and leaves it partly filled, with Ge), which ranks 0.12 J/m² behind: contact potential −0.61 eV and work of separation 2.93 J/m², with a bare work function of 4.58 eV for Ir₃Ge₇ and Ni–Ge nearest across (its joined cell's furthest atom, of Ge, moved 1.23 Å; less sure, for a rearranged joined cell and the start of a reaction or of mixing)", "another pair of endings ties with the first, in this ranking or in the potential's alone, so its values could have come first"], "bonding": "shortest distance across 2.47 Å (Fe–Ir, the film's atom first); contacts within 1.17 times their covalent radii and 0.7 Å of both atoms' shortest: Fe–Ir 15.0 per nm² at 2.47–2.92 Å, Fe–Ge 22.6 per nm² at 2.49–2.71 Å, Ni–Ge 3.8 per nm² at 2.51 Å, Ni–Ir 3.8 per nm² at 2.71 Å", "magnetism": ["bulk FeNi is ferromagnetic, with 2.9 µB on Fe and 0.7 µB on Ni and 3.5 µB for each formula unit, which came lowest from 10 collinear starts in VASP's r²SCAN before it was relaxed, by 135 meV for each magnetic atom; longer and non-collinear orders weren't tried, and the real crystal's may differ", "in our DFT code's spheres, which differ from VASP's, its magnetic atoms nearest the interface have 2.8 to 3.1 µB on Fe, against 3.1 µB on Fe at the bare face; inside the slab they have 0.8 µB on Ni and 2.9 µB on Fe", "with spins started as in the bulk, the joined cell has 108.0 µB, and its parts 109.4"], "moments_of_the_structures_atoms_bohr_magnetons": [0.0, 0.0, 0.0, 0.0, -0.0, -0.0, -0.0, -0.0, -0.0, -0.0, 0.0, 0.0, -0.0, -0.0, -0.0, -0.0, 0.0, 0.0, 0.0, 0.0, 0.0, 0.0, -0.0, -0.0, -0.0, -0.0, 0.0, 0.0, -0.01, -0.01, 0.01, 0.01, 0.01, 0.01, -0.01, -0.04, 0.25, 0.25, -0.05, -0.05, 0.89, 3.03, 0.79, 2.91, 0.76, 2.91, 0.78, 2.96, 0.81, 3.06, 0.89, 3.03, 0.79, 2.92, 0.76, 2.91, 0.78, 2.88, 0.73, 2.75, 0.89, 3.04, 0.79, 2.92, 0.76, 2.9, 0.78, 2.93, 0.73, 3.07, 0.89, 3.04, 0.79, 2.92, 0.76, 2.93, 0.78, 2.91, 0.81, 2.81, 0.89, 3.03, 0.79, 2.91, 0.76, 2.91, 0.76, 2.96, 0.82, 3.06, 0.89, 3.04, 0.79, 2.92, 0.76, 2.93, 0.76, 2.91, 0.82, 2.81], "structure": {"cell_A": [[7.512, 0.0, 0.0], [-2.504, 7.082, 0.0], [0.0, 0.0, 38.4]], "symbols": "Ge Ge Ir Ir Ge Ge Ge Ge Ge Ge Ge Ge Ir Ir Ge Ge Ir Ir Ge Ge Ge Ge Ir Ir Ge Ge Ge Ge Ge Ge Ge Ge Ir Ir Ge Ge Ir Ir Ge Ge Ni Fe Ni Fe Ni Fe Ni Fe Ni Fe Ni Fe Ni Fe Ni Fe Ni Fe Ni Fe Ni Fe Ni Fe Ni Fe Ni Fe Ni Fe Ni Fe Ni Fe Ni Fe Ni Fe Ni Fe Ni Fe Ni Fe Ni Fe Ni Fe Ni Fe Ni Fe Ni Fe Ni Fe Ni Fe Ni Fe", "substrate_atoms": 40, "positions_from_the_learned_potential_A": [[1.38, 4.33, 6.98], [3.64, 2.72, 6.98], [3.33, 4.71, 8.7], [1.68, 2.37, 8.7], [5.09, 0.01, 8.44], [-0.09, 7.07, 8.45], [-1.7, 4.81, 8.45], [6.7, 2.28, 8.44], [3.79, 2.63, 10.02], [1.21, 4.45, 10.02], [4.18, 5.92, 10.64], [0.82, 1.16, 10.64], [-0.82, 5.89, 10.7], [5.82, 1.19, 10.7], [6.26, 3.54, 11.53], [3.76, 0.0, 11.53], [0.8, 4.74, 12.62], [4.21, 2.34, 12.62], [3.34, 4.73, 12.66], [1.67, 2.36, 12.66], [6.26, 0.89, 13.18], [-1.25, 6.2, 13.18], [0.8, 1.13, 14.7], [4.21, 5.94, 14.7], [-0.02, 3.55, 14.68], [5.03, 3.53, 14.67], [3.34, 1.17, 14.67], [1.67, 5.91, 14.68], [-1.34, 6.25, 16.37], [6.35, 0.83, 16.37], [1.7, 2.48, 16.66], [3.31, 4.6, 16.66], [4.34, 2.28, 16.67], [0.68, 4.8, 16.67], [1.25, 7.08, 17.56], [6.26, 3.54, 18.02], [5.68, 0.67, 18.78], [-0.66, 6.41, 18.78], [1.25, 1.79, 18.93], [3.76, 5.3, 18.93], [-0.41, 6.49, 31.42], [3.34, 1.18, 30.18], [-0.41, 6.49, 28.93], [3.34, 1.18, 27.69], [-0.41, 6.49, 26.44], [3.34, 1.18, 25.19], [-0.41, 6.49, 23.95], [3.34, 1.18, 22.7], [-0.41, 6.49, 21.45], [3.34, 1.18, 20.21], [3.76, 5.31, 31.42], [0.0, 0.0, 30.18], [3.76, 5.31, 28.93], [0.0, 0.0, 27.69], [3.76, 5.31, 26.44], [0.0, 0.0, 25.19], [3.76, 5.31, 23.95], [0.0, 0.0, 22.7], [3.76, 5.31, 21.45], [0.0, 0.0, 20.21], [1.26, 1.77, 31.42], [2.51, 3.54, 30.18], [1.26, 1.77, 28.93], [2.51, 3.54, 27.69], [1.26, 1.77, 26.44], [2.51, 3.54, 25.19], [1.26, 1.77, 23.95], [2.51, 3.54, 22.7], [1.26, 1.77, 21.45], [2.51, 3.54, 20.21], [5.43, 0.59, 31.42], [-0.83, 2.36, 30.18], [5.43, 0.59, 28.93], [-0.83, 2.36, 27.69], [5.43, 0.59, 26.44], [-0.83, 2.36, 25.19], [5.43, 0.59, 23.95], [-0.83, 2.36, 22.7], [5.43, 0.59, 21.45], [-0.83, 2.36, 20.21], [0.42, 4.13, 31.42], [1.67, 5.9, 30.18], [0.42, 4.13, 28.93], [1.67, 5.9, 27.69], [0.42, 4.13, 26.44], [1.67, 5.9, 25.19], [0.42, 4.13, 23.95], [1.67, 5.9, 22.7], [0.42, 4.13, 21.45], [1.67, 5.9, 20.21], [4.59, 2.95, 31.42], [-1.67, 4.72, 30.18], [4.59, 2.95, 28.93], [-1.67, 4.72, 27.69], [4.59, 2.95, 26.44], [-1.67, 4.72, 25.19], [4.59, 2.95, 23.95], [-1.67, 4.72, 22.7], [4.59, 2.95, 21.45], [-1.67, 4.72, 20.21]], "relaxed_positions_A": [[1.38, 4.33, 6.98], [3.64, 2.72, 6.98], [3.33, 4.71, 8.7], [1.68, 2.37, 8.7], [5.09, 0.01, 8.44], [-0.09, 7.07, 8.45], [-1.7, 4.81, 8.45], [6.7, 2.28, 8.44], [3.79, 2.63, 10.02], [1.21, 4.45, 10.02], [4.18, 5.92, 10.64], [0.82, 1.16, 10.64], [-0.82, 5.89, 10.7], [5.82, 1.19, 10.7], [6.26, 3.54, 11.53], [3.76, 0.0, 11.53], [0.8, 4.74, 12.62], [4.21, 2.34, 12.62], [3.34, 4.73, 12.66], [1.67, 2.36, 12.66], [6.26, 0.89, 13.18], [-1.25, 6.2, 13.18], [0.82, 1.16, 14.72], [4.19, 5.92, 14.72], [-0.02, 3.56, 14.68], [5.03, 3.53, 14.68], [3.35, 1.18, 14.68], [1.66, 5.91, 14.68], [-1.35, 6.24, 16.29], [6.35, 0.84, 16.29], [1.72, 2.49, 16.68], [3.29, 4.59, 16.68], [4.34, 2.27, 16.72], [0.67, 4.82, 16.72], [1.25, 7.08, 17.63], [6.26, 3.54, 17.99], [5.77, 0.77, 18.71], [-0.76, 6.31, 18.71], [1.17, 1.64, 18.92], [3.84, 5.44, 18.92], [-0.42, 6.49, 31.4], [3.34, 1.18, 30.16], [-0.42, 6.49, 28.91], [3.34, 1.18, 27.67], [-0.42, 6.49, 26.42], [3.34, 1.18, 25.19], [-0.4, 6.5, 23.92], [3.34, 1.18, 22.67], [-0.39, 6.5, 21.4], [3.45, 1.2, 20.04], [3.76, 5.31, 31.4], [0.0, 0.0, 30.16], [3.76, 5.31, 28.91], [0.0, 0.0, 27.67], [3.76, 5.31, 26.42], [0.0, 0.0, 25.18], [3.75, 5.31, 23.93], [0.0, 0.0, 22.76], [3.71, 5.29, 21.42], [0.0, 0.0, 20.38], [1.25, 1.77, 31.4], [2.5, 3.54, 30.16], [1.25, 1.77, 28.91], [2.5, 3.54, 27.67], [1.25, 1.77, 26.42], [2.5, 3.54, 25.19], [1.26, 1.78, 23.93], [2.5, 3.54, 22.73], [1.3, 1.79, 21.42], [2.5, 3.54, 20.2], [5.43, 0.59, 31.4], [-0.83, 2.36, 30.16], [5.43, 0.59, 28.91], [-0.83, 2.36, 27.67], [5.43, 0.59, 26.42], [-0.83, 2.36, 25.17], [5.41, 0.58, 23.92], [-0.83, 2.36, 22.7], [5.4, 0.58, 21.4], [-0.82, 2.46, 20.27], [0.42, 4.13, 31.4], [1.67, 5.9, 30.16], [0.42, 4.13, 28.91], [1.67, 5.9, 27.67], [0.42, 4.13, 26.42], [1.67, 5.9, 25.19], [0.42, 4.14, 23.93], [1.67, 5.91, 22.67], [0.45, 4.15, 21.43], [1.56, 5.89, 20.04], [4.59, 2.95, 31.4], [-1.67, 4.72, 30.16], [4.59, 2.95, 28.91], [-1.67, 4.72, 27.67], [4.59, 2.95, 26.42], [-1.67, 4.72, 25.17], [4.59, 2.95, 23.93], [-1.67, 4.73, 22.7], [4.56, 2.93, 21.43], [-1.69, 4.62, 20.27]], "largest_force_eV_per_A": 0.038}, "run_times": ["structure search with the learned potential PET-MAD and D3 (100 atoms): 339 s on 16 vCPUs (AMD EPYC).", "r²SCAN+rVV10 relaxation of a slab in our DFT code, 7 runs (40 to 100 atoms): 52 to 1,158 s each on 16 vCPUs (AMD EPYC, Intel Xeon).", "r²SCAN+rVV10 single point of a slab in our DFT code, 3 runs (100 atoms): 512 to 602 s each on 60 vCPUs (Intel Xeon).", "r²SCAN+rVV10 single point of a slab in our DFT code, 4 runs (40 to 60 atoms): 55 to 376 s each on 16 vCPUs (AMD EPYC, Intel Xeon)."]}